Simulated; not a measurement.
{"step": "OCHNCHO* → OCHNCO* + H*", "face": "Cu(111)", "about": "Part of a network of reactions for the thermal atomic layer deposition of Cu on itself. The slab was cut from the crystal at rev-vdW-DF2's lattice (a = 3.608 Å), and is 6.2 Å thick, with its lowest 50% of atoms held. In rev-vdW-DF2's tests of this slab with Cl, CO and an adatom, a finer k-mesh than the energies' moved an energy of adsorption by up to 0.02 eV (1.4%), a wider cell (where the site was the same) by 0.03 eV (2.2%), and more held layers by 0.04 eV (3.0%), where the percentages are of those energies' mean size.", "method": "Plane-wave PAW DFT in our DFT code. rev-vdW-DF2 made the structures and vibrations, from starts that learned potentials proposed, and r²SCAN+rVV10, optB88-vdW and RPBE are single points on those structures. optB88-vdW is close kin to rev-vdW-DF2, so their agreement shows little, and RPBE has no dispersion, so it binds large fragments too weakly. A star marks what is adsorbed. Each fragment is alone in its cell on a clean face, where a film that grows is crowded and rough. Energies are electronic, with no zero-point energy unless they say so. The slab is Cu64, with its lowest 32 atoms held, in a cell of 0.90 nm² by 22.5 Å, with a dipole correction. Its k-mesh is 2×2 shifted for structures and 4×4 shifted for energies, which are extrapolated from a Gaussian smearing of 0.2 eV. Each energy had a search for lower electronic states. rev-vdW-DF2's also tested for a magnet, and the other methods have spin only where it found one. Wavenumbers are with the slab held still, so by the reduced mass the stretch of a bond to one of its atoms is too low, by up to about half where that atom is much the lighter. Reactants and products are each at their lowest found, and apart, from runs that aren't among those timed here. Atoms count as bonded within 1.22 times the sum of their covalent radii plus 0.1 Å, and hollows of different stacking aren't told apart.", "search": "The learned potential PET-MAD began 18 scans and 40 guesses with the bonds half made, and refined the lowest, which it also tried at 24 other places. Another learned potential climbed from 32 copies of the lowest tops. DFT tried 2 of the lowest paths, and a lower one may exist. Moves between sites and conformers are taken to be faster than the step. One calculator jumped between all these structures, which is the likely cause of any warning on its trajectory's energy.", "known_errors": ["Against 15 barriers of small molecules on Ru, Rh, Ir and NiAl, derived from measurements (three are those of functionals that match molecular beams, one of them RPBE), the mean absolute error was 0.41 eV (46% of the mean size) in rev-vdW-DF2, 0.50 (55%) in r²SCAN+rVV10, 0.35 (39%) in optB88-vdW and 0.16 (18%) in RPBE. On average rev-vdW-DF2 put the 7 from the gas 0.56 eV (77%) too low, the 5 splittings on the surface 0.29 eV (31%) too low and the 3 recombinations 0.28 eV (22%) too high. In rev-vdW-DF2, 29 differences between them of over 0.2 eV (0.87 on average) were 58% off, and 86% had the right sign. So rev-vdW-DF2 missed our pass mark (0.2 eV and 25%, with differences under 50% off and 85% right in sign). RPBE met it. Trends between faces are barely tested. No measured case had a halogen, a precursor or a large ligand, or was on Mo or a silicide.", "A random 162 steps were searched again on PET-MAD alone, about three times as hard and from another seed. In rev-vdW-DF2 its top was over 0.1 eV lower (about 14% of a typical barrier) in 24, and that much higher in 11. Only 10 of the lower ones were converged saddles that lead to the products, and those were at most 0.5 eV lower.", "As a test of the program alone, VASP made r²SCAN+rVV10 single points on the same structures for 1099 steps of smaller fragments without spin. Its barriers differed from our DFT code's by a mean 0.004 eV (0.6% of their mean size), and by at most 0.03."], "outcome": "The top is a saddle that was converged on DFT's forces, with a negative curvature along its mode. DFT relaxations from its two sides gave the structures before and after it. Those could stop at 0.05 eV/Å, so either may be a shelf and no true minimum.", "top_above_the_reactants_eV": {"rev-vdW-DF2": 1.44, "r²SCAN+rVV10": 1.44, "optB88-vdW": 1.55, "RPBE": 1.54, "range": "0.11 eV, 7% of their mean size (0.11 eV without RPBE)"}, "reaction_energy_eV": {"rev-vdW-DF2": 0.93, "r²SCAN+rVV10": 0.86, "optB88-vdW": 1.01, "RPBE": 1.01, "range": "0.15 eV, 16% of their mean size (0.15 eV without RPBE)", "signs": "agree"}, "rates": {"about": "By transition-state theory, at kT/h over the highest in free energy of the top and the two sides, with no tunnelling, diffusion or count of equivalent paths. Where two fragments meet, a constant is per site, and is to be multiplied by both coverages. The adsorbate's atoms vibrate harmonically on a rigid slab, with imaginary modes and those under 50 cm⁻¹ raised to that, which understates the entropy of what is loosely bound.", "°C": [200, 300, 400], "forward": {"rev-vdW-DF2_zero_point_change_to_the_top_eV": -0.21, "rev-vdW-DF2_prefactor_over_the_top_at_300_°C_per_s": "1.2e+13", "log10_rate_constant_per_s": {"rev-vdW-DF2": [-0.2, 2.2, 3.9], "r²SCAN+rVV10": [-0.1, 2.2, 3.9], "optB88-vdW": [-1.3, 1.3, 3.1], "RPBE": [-1.2, 1.4, 3.2], "range": [1.2, 0.9, 0.8], "range_without_RPBE": [1.2, 0.9, 0.8]}}, "backward": {"rev-vdW-DF2_zero_point_change_to_the_top_eV": -0.04, "rev-vdW-DF2_prefactor_over_the_top_at_300_°C_per_s": "1.0e+13", "log10_rate_constant_per_s": {"rev-vdW-DF2": [7.8, 8.8, 9.5], "r²SCAN+rVV10": [7.1, 8.2, 9.0], "optB88-vdW": [7.6, 8.6, 9.3], "RPBE": [7.7, 8.7, 9.4], "range": [0.7, 0.6, 0.5], "range_without_RPBE": [0.7, 0.6, 0.5]}}}, "in_rev-vdW-DF2": {"apart": {"OCHNCHO*": "O to 1 Cu (×2); N to 1 Cu", "H*": "H to 3 Cu", "OCHNCO*": "C to 1 Cu; N to 2 Cu; O to 1 Cu"}, "along_the_path": {"before": {"eV_against_the_top_on_the_structures_mesh": -0.99, "parting_C2–H3_Å": 1.12, "bonded": "N to 1 Cu; O to 1 Cu"}, "top": {"eV_against_the_top_on_the_structures_mesh": 0.0, "parting_C2–H3_Å": 1.7, "bonded": "C to 1 Cu; H to 2 Cu; N to 2 Cu; O to 1 Cu"}, "after": {"eV_against_the_top_on_the_structures_mesh": -0.31, "parting_C2–H3_Å": 2.58, "bonded": "C to 1 Cu; H to 3 Cu; N to 2 Cu; O to 1 Cu"}}, "at_the_top": {"bonds_to_the_slab_Å": {"C2–Cu(s)": [2.1], "H3–Cu(s)": [1.62, 1.79], "N4–Cu(s)": [2.06, 2.19], "O7–Cu(s)": [2.12]}, "own_bonds_Å": {"O1–C2": 1.2, "C2–N4": 1.4, "N4–C5": 1.36, "C5–H6": 1.1, "C5–O7": 1.24}, "bader_charge_e": -0.78, "bader_charges_e": {"O1": -1.07, "C2": 1.25, "H3": -0.12, "N4": -1.14, "C5": 1.31, "H6": 0.1, "O7": -1.11}, "work_function_eV": {"clean": 5.02, "with_it": 4.98}, "d_band_centre_of_the_bonded_atoms_when_clean_eV": -2.44, "largest_move_of_a_slab_atom_Å": 0.15, "wavenumbers_cm-1": "656i 80 91 119 147 207 220 255 273 549 572 659 716 951 1005 1181 1310 1316 1542 1726 2964", "structure_Å": "O1 0.00 0.00 3.06; C2 -0.33 0.49 2.02; H3 -1.55 -0.33 1.17; N4 -0.50 1.82 1.66; C5 -0.37 2.83 2.57; H6 -0.25 2.56 3.64; O7 -0.38 4.02 2.21; Cu(s) -0.34 -0.34 0.09; Cu(s) -2.93 -0.24 0.02; Cu(s) -1.68 2.05 -0.01; Cu(s) 0.90 1.99 -0.01; Cu(s) -0.38 4.29 0.11"}}, "run_times": ["a search for a fragment's poses with the learned potential PET-MAD (71 atoms): 1,017 s on 16 vCPUs (Intel Xeon).", "a search for a step's saddles with the learned potential PET-MAD (71 atoms): 587 s on 16 vCPUs (AMD EPYC).", "rev-vdW-DF2 search for a saddle and its ends in our DFT code, with the learned potential PET-MAD choosing the steps (71 atoms): 521 s on 16 vCPUs (AMD EPYC).", "rev-vdW-DF2 relaxation of a slab in our DFT code (64 atoms): 33 s on 16 vCPUs (AMD EPYC).", "rev-vdW-DF2 single point on a slab in our DFT code, with a search for lower electronic states, 3 runs (64 to 71 atoms): 61 to 339 s each on 16 vCPUs (AMD EPYC, Intel Xeon).", "r²SCAN+rVV10 single point on a slab in our DFT code, with a search for lower electronic states, 2 runs (64 to 71 atoms): 156 to 328 s each on 16 vCPUs (AMD EPYC, Intel Xeon).", "optB88-vdW single point on a slab in our DFT code, with a search for lower electronic states, 2 runs (64 to 71 atoms): 51 to 119 s each on 16 vCPUs (AMD EPYC, Intel Xeon).", "RPBE single point on a slab in our DFT code, with a search for lower electronic states, 2 runs (64 to 71 atoms): 42 to 61 s each on 16 vCPUs (AMD EPYC).", "searches for saddles and their ends with a learned potential, and not DFT (71 atoms): 49 s on one shared H100.", "rev-vdW-DF2 force constants of an adsorbate by finite differences in our DFT code, 2 runs (71 atoms): 339 to 453 s each on 16 vCPUs (Intel Xeon)."]}